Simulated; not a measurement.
{"property": "core-level binding energies and their shifts (XPS)", "surface": "α-cristobalite SiO₂(101) with 4.9 single silanols per nm²", "species": "What this step leaves on the surface.", "step": "First ligand exchange, on α-cristobalite SiO₂(101) with 4.9 single silanols per nm²: Hf(MeCp)₂Me(OMe) binds at O–H and loses OMe as MeOH", "equation": "O–H* + Hf(MeCp)₂Me(OMe) → O–Hf(MeCp)₂Me* + MeOH", "notation": "A star marks what is bound to the surface. MeCp is methylcyclopentadienyl, Me is methyl and OMe is methoxo.", "molecules": ["Hf(MeCp)₂Me(OMe), methoxo(methyl)bis(methylcyclopentadienyl)hafnium", "MeOH, methanol"], "structure_from": "r²SCAN+rVV10 in our DFT code relaxed it, after a search with a learned potential. In that functional the step's energy is -0.83 eV, where a negative one is downhill. That doesn't show that the step occurs, and the product may have lower forms.", "series": ["Core levels after a step on several surfaces: Hf(MeCp)₂Me(OMe) binds at X–H and loses OMe as MeOH, changing the surface", "Core levels after a step on α-cristobalite SiO₂(101) with 4.9 single silanols per nm²: M(MeCp)₂Me(OMe) binds at O–H and loses OMe as MeOH, changing the central atom M", "Core levels after a step on α-cristobalite SiO₂(101) with 4.9 single silanols per nm²: a precursor of Hf binds at O–H and loses OMe as MeOH, changing the rest of the precursor", "Core levels after a step on α-cristobalite SiO₂(101) with 4.9 single silanols per nm²: Hf(MeCp)₂Me(OMe) binds at O–H and loses L as HL, changing which ligand L reacts"], "slab": "The slab was cut from the bulk crystal, with two sheets of tetrahedra. Its lowest layers are held at the bulk's places, and their cut bonds are capped with H. Its top was annealed with the learned potential PET-MAD-S 1.6, and r²SCAN+rVV10 then chose among several forms. Here its cell has 64 O, 32 Si, 32 H, Hf and 13 C in all, on 1.63 nm², which makes 0.61 of the added species per nm².", "definition": "A binding energy is the energy that takes one electron out of that atom's core shell, with the other electrons relaxed and the nuclei held, as in the main line of an X-ray photoelectron spectrum (XPS). It counts from the clean face's vacuum level, with the substrate's own lines held where they are on the clean face, as spectra are aligned in practice. A measured spectrum counts from the sample's Fermi level, and so lies several eV lower, so it's the distances between the lines here, the substrate's included, that compare with one. A shift is this line less the other, so that a positive one is a higher binding energy. Its initial-state part is the change in the depth of the shell's Kohn–Sham level without a hole, and its final-state part is the rest, which is negative where the hole is better screened. Satellites, multiplets and vibrations are left out.", "method": "Plane-wave PAW DFT in VASP 6.6.1, in r²SCAN, HSE06 and PBEsol, all on that one structure, with a cutoff of 450 eV, real-space projectors, Gaussian smearing of 0.05 eV, the Γ point, and the Coulomb kernel cut off across the vacuum. The PAW files are O, Si_GW, H, Hf_sv_GW and C. Each energy is the difference of two self-consistent total energies, with and without the hole (ΔSCF). The hole is spherical and has no spin, and the rest of the core is frozen. The runs have no spin. The electron leaves the slab. Our own classical correction turns the thin slab, with a hole in every cell, into a thick solid with one hole. It treats the hole as a charge in a layered dielectric (after Komsa and Pasquarello, Phys. Rev. Lett. 110, 095505, 2013), whose permittivity is the slab's own answer to a field in r²SCAN. With a hole the bands' fillings are held, with few or no empty bands, so VASP's warnings of too few bands and of their order are expected. The energy is minimised until a step gains under 3 meV, or for at most 16 steps (twice, if those still gain over 30), in PBEsol from the ground state's orbitals, and then in each other functional from the last one's. That aims at the state which grows out of the ground state, though where the hole pulls an empty level down, electrons can drift into it. Charges are Bader's, from critic2, and count the hole's own. They're only a rough guide to a shift, since a hole makes its atom's basin swell, and the border between two atoms of one element moves easily. So a species' gain of Bader electrons overstates what the hole draws from the slab, most of all where its atom is bonded to the surface. A bond here is a distance within about 0.4 Å of the sum of two covalent radii.", "scale": "The calculation gives only differences, so each functional is made to match one measured line of each element, which no shift depends on: Hf 4f7/2 at 14.2 eV from the Fermi level in hafnium (as given by the X-Ray Data Booklet), with HSE06 made to match r²SCAN on HfCl4 gas instead; C 1s at 290.84 eV in CH4 gas (as given by Wang and Chong, 2025); O 1s at 539.9 eV in H2O gas (as given by Ozaki et al., 2016); Si 2p3/2 at 107.1 eV in SiH4 gas (our estimate from the 107.3 eV that Ozaki et al., 2016 give for Si 2p, which we take for the doublet's centre). ", "known_errors": "Our lab check was on OH, water and small molecules on oxides, half of them on TiO₂. r²SCAN missed 14 measured shifts between two lines of one element in one sample by 0.30 eV on average, or 11% of their mean size (HSE06 by 0.31 eV and PBEsol by 0.29 eV), and by 1.1 at most, and had the right sign in 14 of the 14 of 0.2 eV or more. It missed 4 distances between lines of unlike elements by 0.34 eV on average, or 0.16% (HSE06 by 0.26 eV and PBEsol by 0.53 eV), and by 0.5 at most. That met our own marks. It had no case like this one, with such a species on this sort of substrate, so these values' errors may be larger. A transition metal's own line in a compound is less sure: r²SCAN missed 6 measured shifts of Ti, Cr, Fe and Co between gases by 0.45 eV on average, or 18% (HSE06 by 0.30 eV). The scale of Hf is set in a metallic crystal, and carries over to other materials less well. On such scales r²SCAN's binding energies of gases were off from measurements by -0.1 to +0.1 eV for Sn, -1.2 to -0.3 eV for Ti, -1.1 to -0.3 eV for Cr, +0.3 to +0.4 eV for Fe and +0.2 to +0.9 eV for Co (at most 0.3%), and no other element was tested. A distance between such a line and another element's has that error too, and shifts between like compounds should be surer. On the molecules by which we chose the PAW files, r²SCAN's shifts differed on average from those of all-electron PySCF, whose whole core relaxes, by 0.04 eV for Hf (2%; 3 molecules; 0.25 eV in the final-state part alone), 0.05 eV for C (1%; 10 molecules; 0.03 eV in the final-state part alone), 0.03 eV for O (2%; 8 molecules; 0.05 eV in the final-state part alone) and 0.18 eV for Si (7%; 6 molecules; 0.11 eV in the final-state part alone). In tests on a few insulators and semiconductors, a line moved by 0.03 eV on average and 0.16 at most with the holes twice as far apart, at the same coverage (21 holes, in PBEsol); by 0.03 eV on average and 0.10 at most with a thicker slab (9 holes, in PBEsol); by 0.01 eV on average and 0.08 at most with a finer k-mesh (15 holes, in PBEsol); by 0.03 eV on average and 0.13 at most with a cutoff of 600 eV and exact projectors (9 holes, in r²SCAN). Between our thin slabs of one compound, the distance of the substrate's own lines from each other varies by up to about 0.4 eV (0.7 in SrTiO₃). No shift of a surface species from a free molecule was checked against measurements, and such a one also has the error of the face's vacuum level. The lines are for this coverage, and include the field of the species in the other cells. In three PBEsol tests outside metals, a quarter of the coverage moved a line by 0.14 to 0.37 eV, or 14 to 27% of the species' change to the vacuum level. A line also depends on its structure: bonds 0.02 Å shorter moved one molecule's Hf 4f by 0.22 eV.", "substrate": {"about": "Its own lines are of a hole on one atom near the clean slab's middle, which is only 4 Å under its outermost atoms, moved by their initial-state shifts to the mean of that element's atoms there.", "binding_energy_eV": {"Si 2p3/2": {"r²SCAN": 108.64, "HSE06": 108.69, "PBEsol": 108.4}, "O 1s": {"r²SCAN": 537.97, "HSE06": 537.95, "PBEsol": 537.94}}, "electronic_permittivity_in_the_slab's_middle_in_r²SCAN": 2.2, "change_of_the_vacuum_level_from_the_clean_face's_in_r²SCAN_eV": -0.64}, "lines": [{"line": "Hf 4f7/2", "atom": "Hf1", "which_is": "Hf in C13H17Hf, bonded to 11 C, and to O of the surface", "atoms_like_it_with_itself": 1, "bond_lengths_ang": {"C": "2.26 to 2.54", "surface O": [2.0]}, "height_over_the_clean_face's_outermost_heavy_atom_ang": 2.1, "binding_energy_eV": {"r²SCAN": 21.33, "HSE06": 21.2, "PBEsol": 21.08}, "shifts": [{"from": "free Hf(MeCp)2Me(OMe)'s Hf bonded to O and 11 C", "eV": {"r²SCAN": 0.5, "HSE06": 0.51, "PBEsol": 0.47}, "initial-state_part_in_r²SCAN_eV": 1.06, "final-state_part_in_r²SCAN_eV": -0.56}], "in_r²SCAN": {"bader_charge_without_and_with_the_hole_e": [2.22, 2.13], "species'_gain_of_bader_electrons_with_the_hole": 0.17, "correction_for_the_hole's_images_already_included_eV": 2.28}}, {"line": "C 1s", "atom": "C2", "which_is": "C in C13H17Hf, bonded to H, 2 C and Hf", "atoms_like_it_with_itself": 8, "bond_lengths_ang": {"H": [1.08], "C": [1.42, 1.42], "Hf": [2.49]}, "height_over_the_clean_face's_outermost_heavy_atom_ang": 3.4, "binding_energy_eV": {"r²SCAN": 290.01, "HSE06": 290.1, "PBEsol": 290.07}, "shifts": [{"from": "free Hf(MeCp)2Me(OMe)'s C bonded to H, 2 C and Hf (the mean of 8 such atoms, at 289.80 eV in r²SCAN, which lie from 289.61 to 289.94)", "eV": {"r²SCAN": 0.21, "HSE06": 0.22, "PBEsol": 0.18}, "initial-state_part_in_r²SCAN_eV": 0.74, "final-state_part_in_r²SCAN_eV": -0.53}], "in_r²SCAN": {"bader_charge_without_and_with_the_hole_e": [-0.27, -1.28], "species'_gain_of_bader_electrons_with_the_hole": 0.08, "range_of_the_like_atoms'_initial-state_shifts_from_this_one_eV": [-0.23, 0.04], "correction_for_the_hole's_images_already_included_eV": 2.31}}, {"line": "C 1s", "atom": "C3", "which_is": "C in C13H17Hf, bonded to 3 H and Hf", "atoms_like_it_with_itself": 1, "bond_lengths_ang": {"H": [1.09, 1.1, 1.1], "Hf": [2.26]}, "height_over_the_clean_face's_outermost_heavy_atom_ang": 1.9, "binding_energy_eV": {"r²SCAN": 288.78, "HSE06": 288.82, "PBEsol": 288.87}, "shifts": [{"from": "free Hf(MeCp)2Me(OMe)'s C bonded to 3 H and Hf", "eV": {"r²SCAN": 0.6, "HSE06": 0.61, "PBEsol": 0.56}, "initial-state_part_in_r²SCAN_eV": 1.2, "final-state_part_in_r²SCAN_eV": -0.6}], "in_r²SCAN": {"bader_charge_without_and_with_the_hole_e": [-0.44, -1.22], "species'_gain_of_bader_electrons_with_the_hole": 0.09, "correction_for_the_hole's_images_already_included_eV": 2.26}}, {"line": "C 1s", "atom": "C4", "which_is": "C in C13H17Hf, bonded to 3 C and Hf", "atoms_like_it_with_itself": 2, "bond_lengths_ang": {"C": [1.42, 1.42, 1.49], "Hf": [2.54]}, "height_over_the_clean_face's_outermost_heavy_atom_ang": 2.0, "binding_energy_eV": {"r²SCAN": 290.24, "HSE06": 290.33, "PBEsol": 290.32}, "shifts": [{"from": "free Hf(MeCp)2Me(OMe)'s C bonded to 3 C and Hf", "eV": {"r²SCAN": 0.24, "HSE06": 0.24, "PBEsol": 0.2}, "initial-state_part_in_r²SCAN_eV": 0.77, "final-state_part_in_r²SCAN_eV": -0.53}], "in_r²SCAN": {"bader_charge_without_and_with_the_hole_e": [-0.11, -1.27], "species'_gain_of_bader_electrons_with_the_hole": 0.08, "correction_for_the_hole's_images_already_included_eV": 2.28}}, {"line": "C 1s", "atom": "C5", "which_is": "C in C13H17Hf, bonded to 3 H and C", "atoms_like_it_with_itself": 2, "bond_lengths_ang": {"H": [1.09, 1.09, 1.09], "C": [1.49]}, "height_over_the_clean_face's_outermost_heavy_atom_ang": 1.1, "binding_energy_eV": {"r²SCAN": 290.18, "HSE06": 290.2, "PBEsol": 290.12}, "shifts": [{"from": "free Hf(MeCp)2Me(OMe)'s C bonded to 3 H and C", "eV": {"r²SCAN": -0.32, "HSE06": -0.3, "PBEsol": -0.37}, "initial-state_part_in_r²SCAN_eV": 0.4, "final-state_part_in_r²SCAN_eV": -0.72}], "in_r²SCAN": {"bader_charge_without_and_with_the_hole_e": [-0.01, -1.15], "species'_gain_of_bader_electrons_with_the_hole": 0.05, "range_of_the_like_atoms'_initial-state_shifts_from_this_one_eV": [0.0, 0.35], "correction_for_the_hole's_images_already_included_eV": 2.21}}, {"line": "O 1s", "atom": "O6", "which_is": "surface O bonded to Si, and to Hf of the species", "atoms_like_it_with_itself": 1, "bond_lengths_ang": {"Si": [1.6], "species Hf": [2.0]}, "height_over_the_clean_face's_outermost_heavy_atom_ang": 0.2, "binding_energy_eV": {"r²SCAN": 536.44, "HSE06": 536.38, "PBEsol": 536.52}, "shifts": [{"from": "the substrate's own line", "eV": {"r²SCAN": -1.53, "HSE06": -1.57, "PBEsol": -1.42}, "initial-state_part_in_r²SCAN_eV": -0.76, "final-state_part_in_r²SCAN_eV": -0.77}], "in_r²SCAN": {"bader_charge_without_and_with_the_hole_e": [-1.48, -0.84], "correction_for_the_hole's_images_already_included_eV": 2.17}}], "agreement_of_the_functionals": {"shifts_whose_sign_they_agree_on": 6, "shifts_whose_sign_they_disagree_on": 0, "their_mean_span": "0.06 eV, or 11% of the shifts' mean size"}, "clean_face's_top_atoms'_binding_energies_in_r²SCAN_eV": ["O bonded to H and Si, 0.3 Å deep: 538.52", "O bonded to 2 Si, 1.3 Å deep: 538.13", "O bonded to 2 Si, 1.9 Å deep: 538.04", "O bonded to 2 Si, 2.9 Å deep: 537.98"], "structure": {"about": "In Å, with z along the outward normal. The atoms with lines are numbered, and the rest of the species and the slab's nearest atoms follow.", "cell_ang": [[12.857, 0.0, 0.0], [-2.052, 12.692, 0.0], [0.0, 0.0, 24.0]], "atoms": ["Hf1 0.00 0.00 0.00", "C2 2.16 0.21 1.22", "C3 -1.65 1.52 -0.28", "C4 2.47 0.61 -0.10", "C5 3.42 -0.09 -1.02", "O6 0.10 -0.33 -1.97", "C -0.27 -1.58 1.94", "C 0.04 -2.36 0.79", "C 1.27 -3.18 0.59", "C -1.08 -2.27 -0.08", "C -2.04 -1.42 0.51", "C -1.53 -0.97 1.76", "H 0.38 -1.45 2.79", "H 1.01 -4.22 0.38", "H 1.90 -3.16 1.47", "H 1.88 -2.83 -0.25", "H -1.15 -2.75 -1.04", "H -3.00 -1.15 0.09", "H -2.02 -0.31 2.44", "C 1.75 1.80 -0.35", "C 1.03 2.15 0.81", "C 1.28 1.16 1.79", "H 2.56 -0.67 1.71", "H 4.36 0.47 -1.07", "H 3.03 -0.16 -2.04", "H 3.65 -1.09 -0.67", "H 1.74 2.34 -1.29", "H 0.39 3.01 0.93", "H 0.87 1.14 2.79", "H -1.27 2.30 -0.96", "H -2.49 1.00 -0.74", "H -2.01 2.01 0.63", "Si 0.27 0.26 -3.44", "H -3.22 2.45 -1.49", "H -2.50 -0.71 -2.11", "H 1.22 -3.84 -2.11", "O 0.32 -4.03 -2.41", "O 1.53 1.29 -3.47", "O -3.40 -0.85 -2.41", "O -1.08 1.07 -3.85", "O -3.89 2.86 -2.05", "O 0.47 -0.88 -4.58", "O 2.66 -2.08 -3.89", "O 3.65 -3.67 -2.11", "O 4.06 1.41 -4.15", "O 5.84 2.44 -2.44", "O 5.25 -1.95 -3.44", "O 2.73 3.60 -4.05", "H 3.95 -4.58 -2.00", "H 6.76 2.42 -2.11", "Si 2.60 2.03 -4.42", "Si 3.98 -2.95 -3.53", "Si 5.61 1.77 -3.91", "O -2.71 -2.81 -4.05", "O -2.19 4.42 -3.44", "O 2.08 5.63 -2.45"]}, "run_times": ["the ground state of a slab in VASP, in PBEsol and then r²SCAN and then HSE06, with its answer to a field (142 atoms): 1,767 s on 16 vCPUs (AMD EPYC).", "a core hole of a slab in VASP, in PBEsol and then r²SCAN and then HSE06, 6 runs (142 atoms): 1,256 to 1,456 s each on 16 vCPUs (AMD EPYC, Intel Xeon)."]}